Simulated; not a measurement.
{"formula": "Tl3BiNp2O9", "space_group": "P-3m1", "property": "magnetic ground state among collinear orders", "method": {"name": "r²SCAN+U (U = 1 eV on Np)", "program": "dft", "known_error": "Our tests don't give its error for the magnetic order of a compound of Np or Pu, and it can choose the wrong order, or give one to a crystal that really has none."}, "notes": ["The moments are spins alone, and a site's is that within a sphere whose radius is about 0.4 of its atom's shortest bond.", "A label such as O2 counts that element's sites, in the structure's order.", "The values with spin–orbit coupling rest on a further run, with no atom moved and the spins started along c. All the others leave it out. A small change in an actinide's spin doesn't show that the coupling matters little.", "The moments on neptunium are the spins alone, without the orbital moment, which opposes the spin and is usually as large or larger. The real moments on neptunium, and their order, may be quite different, or they may vanish.", "With spin–orbit coupling a gap in r²SCAN+U is usually too narrow, so it needn't be nearer the real one than the gap without."], "caution": "Some of these results are doubtful; see the notes after them.", "structure": {"cell": {"a": 6.126, "c": 7.523}, "sites": [["Tl", "1a", 0, 0, 0], ["Tl", "2d", "1/3", "2/3", 0.3404], ["Bi", "1b", 0, 0, 0.5], ["Np", "2d", "1/3", "2/3", 0.8383], ["O", "3e", 0.5, 0, 0], ["O", "6i", 0.178, 0.822, 0.6836]], "relaxed_in": "r²SCAN+U (U = 1 eV on Np)", "starting_structure": "a calculated one from the Alexandria database"}, "values": {"magnetic_order": "antiferromagnetic", "kind_of_order_is_decided_in_this_method": true, "net_moment_μB_per_formula_unit": 0.0, "site_moments_μB": {"Np": [1.11, -1.11], "O2": [0.05, -0.05]}, "with_spin_orbit": {"sizes_of_spin_moments_μB": {"Np": 1.02}}, "without_it_on_the_same_k_points": {"sizes_of_spin_moments_μB": {"Np": 1.11}}, "list_of_orders": [{"order": "the ground state's order (spins opposed in all of the Np–Np pairs at 4.29 Å and all at 6.20 Å)", "energy_meV_per_magnetic_atom": -26}, {"order": "spins opposed in 2/3 of the Np–Np pairs at 4.29 Å and 1/3 at 6.20 Å", "energy_meV_per_magnetic_atom": -19.3}, {"order": "spins opposed in all of the Np–Np pairs at 4.29 Å and none at 6.20 Å", "energy_meV_per_magnetic_atom": -17.8}, {"order": "spins opposed in 2/3 of the Np–Np pairs at 4.29 Å and 2/3 at 6.20 Å", "energy_meV_per_magnetic_atom": -14.0}, {"order": "parallel spins", "energy_meV_per_magnetic_atom": 0}]}, "ground_state": {"method": "r²SCAN+U", "program": "dft", "energy_above_hull_meV_per_atom": 37}, "notes_on_the_results": {"notes": ["By their coarse meshes of k-points, the list's energies can be several meV off.", "Spins are opposed in all of the Np–Np pairs at 4.29 Å and in none at 6.13 Å. The spins form alternating (001) layers, 2.4 to 5.1 Å apart. The pairs that O bridges at over 140° are Np–O–Np at 4.29 Å (180°), all opposed.", "This is the lowest state found from nine collinear starts. The list's distances and energies, per Np, are from rougher runs with fewer k-points, on the structure relaxed from parallel spins. With the full k-points, and relaxed only where that promised a gain, this state lies 26 meV per Np below parallel spins. Relaxing this order promised next to no gain, so its structure is the one to which the parallel start relaxed. The list leaves out further states, from −12.9 up.", "The electrons with a U may settle in several states, and this is the lowest that a search found in this cell."]}}